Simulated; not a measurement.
{"formula": "Pt2NbGa", "space_group": "P6_3/mmc", "property": "Bader charges", "method": {"name": "r²SCAN, with Bader's analysis of the density", "program": "our DFT code", "known_error": "In our tests on over 100 crystals, our DFT code's and VASP's mean charges of an element differed by 0.01 e in the median, and by about 0.3 e at most, in perchlorates, where our DFT code's match a calculation with all the electrons."}, "notes": ["A Bader charge is not an oxidation state: in a salt it's usually smaller, and in an alloy it also counts how the atoms share the space.", "Our own script averages the atoms' charges, and gives any maximum of the density on a bond between two like atoms of a non-metal or metalloid to those atoms.", "Electrons between the atoms, as in an electride, count as an atom's unless the density has a maximum there.", "The values leave out spin–orbit coupling."], "structure": {"cell": {"a": 4.255, "c": 8.359}, "sites": [["Pt", "4f", "1/3", "2/3", 0.588], ["Nb", "2c", "1/3", "2/3", 0.25], ["Ga", "2a", 0, 0, 0]], "relaxed_in": "r²SCAN", "starting_structure": "a calculated one from the Alexandria database"}, "values": {"mean_charges_e": {"Pt": -1.14, "Nb": 1.59, "Ga": 0.68}, "mean_basin_volumes_Å3": {"Pt": 19.9, "Nb": 13.6, "Ga": 12.2}}, "ground_state": {"method": "r²SCAN", "program": "our DFT code", "energy_above_hull_meV_per_atom": 65, "magnetic_order": "none"}, "run_times": {"this_property": ["Our DFT code, r²SCAN single point with Bader charges (8 atoms, 864 k-points): 48 s on 4 vCPUs (Intel Xeon)."]}}